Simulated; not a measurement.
{"formula": "CuGaSe2", "space_group": "I-42d", "property": "point defect", "of": {"defect": "interstitial H"}, "method": {"name": "r²SCAN supercell at one k-point, searched from several starting structures in PBEsol, corrected for its size, and set against HSE06's band edges, with the energies of the states that are stable or nearly so from a larger supercell of 128 atoms", "program": "VASP 6.6.1, with our DFT code for the band edges and the permittivity, and pydefect 0.10.1 for the correction", "known_error": "Hydrogen's levels were 0.07 eV from measured ones on average in eight semiconductors; formation energies were 0.5 eV off for Schottky and Frenkel pairs, nearly all in halides, and a like calculation of neutral oxygen vacancies was 0.8 eV off; those tests had no larger supercell."}, "notes": ["Charges from +1 to −1 were calculated, in a supercell of 48 atoms whose images lie 10.5 Å apart. There, at one mean-value k-point, away from Γ, VASP relaxed 13 defect structures with PBEsol, and then, with r²SCAN, the best at each charge that the defect held. A relaxation stops, often at its first step in the second functional, once it is predicted to gain under 4 meV more in the first or 8 meV in the second, and that gain is counted. One that runs out of steps may have up to 50 meV left. The size correction (after Kumagai and Oba) uses a static permittivity of 11.7 to 12.5 by axis.", "H₂ is taken as no richer than at 1000 K and 1 bar, and all else is at 0 K.", "Only its likeliest places were calculated, so a lower one may have been missed. Only the nearest neighbours are listed, so longer bonds may be left out.", "The remaining notes are on the crystal's structure and ground state.", "r²SCAN puts Cu's and Ag's filled d levels too high, so such a compound's gap is typically 0.6 to 1.1 eV too narrow, and can close."], "values": {"host_band_gap_eV": 1.35, "stable_charges": [1, -1], "transition_levels": [{"charges": "+1/-1", "above_valence_band_eV": 0.94, "below_conduction_band_eV": 0.41}], "formation_energy_with_fermi_level_at_valence_band_top_eV": {"+1": 1.2, "-1": 3.08}, "formation_energy_with_fermi_level_in_mid_gap_eV": 1.88, "growth_for_these_energies": {"favours_the_defect": "most", "chemical_potentials_from_elements_at_0_K_eV": {"H": -0.71}, "in_equilibrium_with": ["H₂ gas at 1000 K and 1 bar"]}}, "structure": {"cell": {"a": 5.608, "c": 11.099}, "sites": [["Cu", "4a", 0, 0, 0], ["Ga", "4b", 0, 0, 0.5], ["Se", "8d", 0.2464, 0.25, 0.125]], "relaxed_in": "r²SCAN", "starting_structure": "a measured one from the Crystallography Open Database"}, "ground_state": {"method": "r²SCAN", "program": "our DFT code", "energy_above_hull_meV_per_atom": 0, "magnetic_order": "none"}, "notes_on_the_results": {"notes": ["Aligned by the mean electrostatic potential, HSE06's valence-band top lies 0.58 eV below r²SCAN's, and its conduction-band bottom 0.21 eV above r²SCAN's, whose gap is 0.56 eV with the supercell's settings. Unless it is said below, a deep level stays put while those edges move, so its depth changes by that edge's shift.", "With r²SCAN, VASP also relaxed the states that are stable or nearly so in a larger supercell, of 128 atoms whose images lie 15.8 Å apart, and corrected them likewise. That changed their energies by −0.01 eV at +1 and +0.02 eV at −1. The results include those changes, while the structures and any other state's energy are the first cell's. Counting from the valence-band top, the first cell alone gave (+1/−1) at 0.92 eV.", "The level (+1/−1) takes more than one electron at once (negative U), and there the charge 0 lies 0.40 eV higher by a hydrogen-like estimate.", "At a charge of +1, it has 1 Se at 1.56 Å and 1 Cu at 1.79 Å. At a charge of −1, it has 2 Ga at 1.77 Å."]}, "run_times": {"this_property": ["Our DFT code, r²SCAN single point (8 atoms, 75 k-points): 12 s on 4 vCPUs (Intel Xeon).", "Our DFT code, HSE06 single point with band energies (8 atoms, 5×5×5 k-mesh, bands at 1 k-point): 2.5 min on 16 vCPUs (Intel Xeon).", "Our DFT code, r²SCAN single point with band energies (8 atoms, 5×5×5 k-mesh, bands at 4 k-points): 17 s on 4 vCPUs (Intel Xeon).", "Our DFT code, r²SCAN DFPT Γ-point phonons, permittivity and Born charges with their ground state (8 atoms, 245 k-points, 245-point k-mesh for the density and further k-points of its own for the field's response): 2.4 min on 16 vCPUs (Intel Xeon).", "pydefect, finite-size charge corrections, 15 runs: 2 to 3 s each on 4 vCPUs, summing to 37 s.", "Its runs, timed or not, include those on the perfect crystal, and any on an element, but not those behind its hull of competing phases."]}}